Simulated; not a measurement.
{"formula": "NiMnSe2", "space_group": "P-3m1", "property": "surface energy and band edges", "of": {"face": "(1 0 -1 1)", "termination": "half a plane of Ni, with Se at 1.23 Å beneath it as cut"}, "method": {"name": "r²SCAN on a slab, with HSE06 for the band edges that are marked so", "program": "dft", "known_error": "Magnets with a gap are untested, and on ten faces of other crystals ionisation energies were on average 0.8 eV too low in r²SCAN and 0.4 eV off in HSE06, and up to 1.7 and 1.1 too low."}, "notes": ["The slab was started in the crystal's magnetic order, and no other was tried at the face.", "The band edges given are the crystal's own.", "The surface stress is rough: in our test on one face of a metal, it went from 0.8 to 1.9 N/m with the mesh and the thickness.", "The moments are sizes, for each element's outermost atoms, however deep those lie. Each is within a sphere whose radius is about 0.4 of its atom's shortest bond, so a change in that bond at the face changes the value by that alone.", "The cut leaves half of one plane on each side, and a face that ends in a whole plane can have very different values.", "The slab's atoms weren't shaken in DFT, so any distortion that orders the orbitals at the face may have been missed. In our tests with a U on six faces whose ions have a choice of orbitals, shaking lowered two surface energies, by 12 and 23%.", "The slab is bare and stoichiometric. A learned potential (PET-OMat) chose its cut and starting positions, from which r²SCAN relaxed it, with its middle held. A reconstruction may have been missed.", "The remaining notes are on the crystal's structure and ground state.", "r²SCAN's large moments can open a gap in a chalcogenide or pnictide of Fe, Co or Ni that is really a metal, as FeSe is, though a real gap may also be over twice as wide.", "r²SCAN can choose the wrong magnetic order, or give one to a crystal that really has none."], "caution": "Some of these results are doubtful; see the notes after them.", "values": {"surface_energy_J_per_m2": 0.6, "ionisation_energy_eV": 5.15, "electron_affinity_eV": 4.94, "ionisation_energy_hse06_eV": 5.64, "electron_affinity_hse06_eV": 4.33, "work_function_eV": 4.97, "gap_at_face_eV": 0.0, "tensile_surface_stress_averaged_over_directions_N_per_m": 0.1, "outer_atoms_move_out_from_slab_middle_A": {"Ni": -1.9}, "moment_within_spheres_of_topmost_atoms_μB": {"Ni": 0.94, "Mn": 4.09}, "their_moment_within_spheres_in_the_crystal_μB": {"Ni": 1.22, "Mn": 4.23}}, "structure": {"cell": {"a": 3.727, "c": 5.924}, "sites": [["Ni", "1a", 0, 0, 0], ["Mn", "1b", 0, 0, 0.5], ["Se", "2d", "1/3", "2/3", 0.2335]], "relaxed_in": "r²SCAN", "starting_structure": "a calculated one from the Alexandria database", "slab": {"atoms": 64, "thickness_A": 22.7, "surface_cell": {"a": 7.0, "b": 7.45, "gamma": 105.4}}}, "ground_state": {"method": "r²SCAN", "program": "dft", "energy_above_hull_meV_per_atom": 12, "magnetic_order": "ferrimagnetic"}, "notes_on_the_results": {"notes": ["Relaxing forms new Ni–Ni bonds of 2.47 Å.", "It moves Ni atoms by up to 2.0 Å, so the values are of a face that has rearranged, and may no longer end as it was cut.", "The slab has next to no gap. That may be because its faces have states of their own, but also because its d or f electrons have filled other orbitals than in the crystal, so all its values are doubtful.", "HSE06 was run on a mesh that is coarse for a slab with no gap, so its band edges are less sure.", "The cut breaks 11.9 Ni–Se (2.56 Å) and 8.0 Mn–Se (2.67 Å) bonds per nm², besides 4.0 Ni–Mn (2.96 Å) contacts, for the two new faces together.", "Another cut of this face, which the learned potential puts about as low or lower, wasn't calculated to the end or failed a check."]}, "run_times": {"this_property": ["The learned potential PET-OMat, first guess at the structure, which DFT may not use (4 atoms): 9 s on 4 vCPUs (AMD EPYC).", "The learned potential PET-OMat, screening and relaxations of candidate slabs, 3 runs (at most 96 atoms): from 27 s (1 face) to 3.3 min (12 faces) on 16 vCPUs (AMD EPYC), summing to 4.2 min.", "r²SCAN single point, 11 runs (spin-polarised): from 30 s (24 atoms, 18 k-points, cell with vacuum) to 9.4 min (32 atoms, 120 k-points, cell with vacuum) on 16 vCPUs, summing to 25 min.", "r²SCAN single point, 5 runs (spin-polarised): from 28 s (4 atoms, 440 k-points) to 2.9 min (4 atoms, 2,760 k-points) on 4 vCPUs (Intel Xeon), summing to 5.7 min.", "r²SCAN relaxation in a fixed cell, 7 runs (spin-polarised, cell with vacuum): from 18 s (28 atoms, 24 k-points, 2 steps) to 3.1 min (36 atoms, 50 k-points, 4 steps) on 16 vCPUs, summing to 9.3 min.", "r²SCAN single point with band energies, 2 runs (spin-polarised, cell with vacuum): 37 s (28 atoms, 40 k-points, bands at 33 k-points) and 7.5 min (64 atoms, 20 k-points, bands at 20 k-points) on 16 vCPUs.", "r²SCAN single point with band energies, 2 runs (4 atoms, bands at 1 k-point, spin-polarised): 9 s (144 k-points) and 11 s (288 k-points) on 4 vCPUs (Intel Xeon).", "HSE06 single point with band energies (4 atoms, 144 k-points, bands at 6 k-points, spin-polarised): 14 s on 16 vCPUs (AMD EPYC).", "HSE06 single point, 3 runs (spin-polarised, cell with vacuum): from 4.0 min (20 atoms, 15 k-points) to 40 min (48 atoms, 9 k-points) on 16 vCPUs (Intel Xeon), summing to 53 min.", "Together these used 27 vCPU-hours.", "These runs were for 4 cuts of its faces together."]}}